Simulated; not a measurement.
{"formula": "MnSbS2Br", "space_group": "C2/m", "property": "electronic permittivity and Born charges", "method": {"name": "HSE06 perturbation theory, with the ions held, on the structure from r²SCAN+rVV10, in its magnetic order and averaged over that order's domains", "program": "dft", "known_error": "In our tests of HSE06 on 15 magnetic insulators, beside four in which it gave no value or didn't finish, the electronic permittivity was typically 6% from the measured one, and no crystal's mean error was much over 10%, except in two compounds of Eu, whose values were 20 and 51% too high, but no tested crystal was made of layers or chains."}, "notes": ["The indices and the reflectance, at normal incidence, hold well below the gap and above the vibrations, and the polarisability is by Clausius and Mossotti's relation. A single permittivity is a mean over directions, and the single index and the reflectance follow from the mean electronic permittivity. The principal indices are listed lowest first, and the birefringence is their spread.", "Tensors have x along a and y in the plane of a and b, and a Born tensor is that of the atom at its site's listed position, with a row for each direction of the field. An element's sites are numbered in the structure's order.", "The structure's stability wasn't tested in HSE06.", "The values leave out spin–orbit coupling.", "The remaining notes are on the crystal's structure and ground state.", "Without a U, the gap in r²SCAN+rVV10 of a compound with moments on an open d shell can be several times too narrow.", "r²SCAN+rVV10 can choose the wrong magnetic order, or give one to a crystal that really has none."], "caution": "Some of these results are doubtful; see the notes after them.", "values": {"electronic_permittivity": 7.47, "refractive_index": 2.73, "principal_refractive_indices": [2.482, 2.728, 2.966], "birefringence": 0.484, "reflectance_below_the_gap": 0.215, "electronic_polarisability_Å3_per_formula_unit": 18.6, "electronic_permittivity_tensor": [[7.05, 0, 0.59], [0, 8.8, 0], [0.59, 0, 6.56]], "born_charges_e": [{"site": "Mn1", "mean": 2.66, "tensor": [[3.81, 0, -0.87], [0, 2.83, 0], [-0.38, 0, 1.33]]}, {"site": "Mn2", "mean": 2.8, "tensor": [[2.56, 0, 0.87], [0, 2.64, 0], [0.09, 0, 3.2]]}, {"site": "Sb", "mean": 4.08, "tensor": [[3.08, 0, 0.57], [0, 5.9, 0], [0.52, 0, 3.25]]}, {"site": "S1", "mean": -2.5, "tensor": [[-1.99, 0, -0.23], [0, -3.76, 0], [-0.57, 0, -1.76]]}, {"site": "S2", "mean": -2.57, "tensor": [[-2.68, 0, -0.53], [0, -3.11, 0], [-0.2, 0, -1.93]]}, {"site": "Br", "mean": -1.73, "tensor": [[-1.6, 0, 0.19], [0, -1.78, 0], [0.39, 0, -1.83]]}]}, "structure": {"cell": {"a": 12.559, "b": 3.84, "c": 9.47, "beta": 91.63}, "sites": [["Mn", "2a", 0, 0, 0], ["Mn", "2c", 0, 0, 0.5], ["Sb", "4i", 0.2908, 0, 0.1921], ["S", "4i", 0.0728, 0, 0.7571], ["S", "4i", 0.361, 0, 0.9489], ["Br", "4i", 0.3655, 0, 0.5672]], "relaxed_in": "r²SCAN+rVV10", "starting_structure": "a measured one from the Crystallography Open Database"}, "ground_state": {"method": "r²SCAN+rVV10", "program": "dft", "energy_above_hull_meV_per_atom": 0, "magnetic_order": "antiferromagnetic"}, "notes_on_the_results": {"notes": ["Those differ slightly, which adds to the error of any difference between the runs, and can by itself fail a check.", "The field's first k-mesh was too coarse, so HSE06's response is from a finer one.", "Light that passes straight through the layers has indices of 2.545 and 2.966, which differ by 0.421."]}, "run_times": {"this_property": ["HSE06 single point (20 atoms, 12 k-points, spin-polarised): 20 s on 16 vCPUs (AMD EPYC).", "HSE06 DFPT permittivity and Born charges with their ground state (20 atoms, 12 k-points, spin-polarised): 34 min on 32 vCPUs (Intel Xeon).", "PBEsol+U single point (20 atoms, 24 k-points, spin-polarised): 16 s on 4 vCPUs (AMD EPYC).", "PBEsol+U single point (20 atoms, 80 k-points, spin-polarised): 13 s on 16 vCPUs (AMD EPYC).", "PBEsol+U single point with band energies, 2 runs (20 atoms, 80 k-points, spin-polarised): 17 s (bands at 45 k-points) and 37 s (bands at 109 k-points) on 16 vCPUs (AMD EPYC).", "PBEsol+U DFPT permittivity and Born charges with their ground state (20 atoms, 12 k-points, spin-polarised): 94 s on 16 vCPUs (AMD EPYC).", "PBEsol+U DFPT permittivity and Born charges with their ground state (20 atoms, 48 k-points, further k-points of its own for the field's response, spin-polarised): 77 s on 16 vCPUs (AMD EPYC).", "HSE06 DFPT permittivity and Born charges with their ground state (20 atoms, 48 k-points, further k-points of its own for the field's response, spin-polarised): 54 min on 32 vCPUs (Intel Xeon).", "Together these used 48 vCPU-hours."]}}